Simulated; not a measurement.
{"formula": "WS2", "space_group": "P6_3/mmc", "property": "thermal expansion", "method": {"name": "the quasi-harmonic approximation to first order (Grüneisen's relation), by finite displacements in r²SCAN+rVV10", "program": "The DFT code for the forces and stresses, with our own scripts for the phonons and their sums", "known_error": "In our test of r²SCAN+rVV10 on four simple layered crystals, none of them a halide, a metal or a magnet, the mean coefficient was up to 15% from the measured one, and an axis's up to a third."}, "notes": ["The phonons are frozen waves at the 4 distinct wavevectors of a superlattice 12.5 Å across, in supercells of up to 24 atoms, with the crystal pulled and pushed by up to 0.8%. The modes that bend and part the layers lie in a small part of the zone, so our own scripts interpolate the force constants to a dense mesh, leaving out the long-range field of any polar mode.", "The modes and the stiffness are kept as at 0 K, so above 300 K a real crystal's coefficient usually rises further than these do.", "The full quasi-harmonic approximation, which lets the crystal soften as it swells and here, as a simplification, takes each frequency as a straight line in the strain, tends to overshoot in insulators.", "The listed modes are at the volume of 0 K, and their Grüneisen parameters are for pressure from all sides. A single mode's is less sure than a group's, above all at a low frequency.", "Left out are defects, melting and other changes of phase, and any anharmonicity beyond the modes' shift with strain.", "A mean coefficient is over the directions, and at one temperature unless a range is named. The bulk moduli are Reuss's bound. Those at 0 and 300 K are the static lattice's at those temperatures' volumes, so they have only the softening that comes from swelling. The modes are grouped by frequency, and their Grüneisen parameters are weighted by heat capacity. Those, the thermal pressures and any compliances are at the volume of 0 K with zero-point motion, and the mean coefficient is the thermal pressure over three times the modulus there.", "Wavevectors q are in the reciprocal axes of the conventional cell.", "The values leave out spin–orbit coupling.", "The remaining notes are on the crystal's structure and ground state.", "The gap in r²SCAN+rVV10 is typically 20 to 30% too narrow, by our tests."], "structure": {"cell": {"a": 3.17, "c": 12.492}, "sites": [["W", "2c", "1/3", "2/3", 0.25], ["S", "4f", "1/3", "2/3", 0.6249]], "relaxed_in": "r²SCAN+rVV10", "starting_structure": "a measured one from the Crystallography Open Database"}, "values": {"mean_linear_expansion_at_300_K_1e-6_per_K": 6.9, "expansion_by_axis_at_300_K_1e-6_per_K": {"a": 5.6, "b": 5.6, "c": 9.5}, "thermal_pressure_by_axis_at_300_K_MPa_per_K": {"a": 1.8, "b": 1.8, "c": 0.56}, "compliances_at_0_K_per_TPa": {"S11 + S12": 3.24, "S13": -0.66, "S33": 21.4}, "mean_linear_expansion_by_temperature_1e-6_per_K": {"100 K": 4.1, "200 K": 6.1, "300 K": 6.9, "400 K": 7.2, "500 K": 7.4, "700 K": 7.6, "1000 K": 7.7, "1300 K": 7.7}, "mean_linear_expansion_from_300_to_1000_K_1e-6_per_K": 7.5, "fully_quasi_harmonic_expansion_at_300_K_1e-6_per_K": 7.2, "mean_gruneisen_parameter_at_300_K": 0.43, "mean_frequency_by_third_of_the_modes_cm-1": {"lowest": 129, "middle": 338, "highest": 386}, "gruneisen_parameter_by_third_of_the_modes": {"lowest": 0.7, "middle": 0.3, "highest": 0.3}, "part_of_mean_expansion_by_third_of_the_modes_1e-6_per_K": {"lowest": 4.0, "middle": 1.4, "highest": 1.4}, "thermal_pressure_at_300_K_MPa_per_K": 0.82, "zero_point_swelling_percent_of_volume": 0.36, "volume_at_300_K_Å3_per_atom": 18.26, "density_at_300_K_g_per_cm3": 7.52, "static_bulk_modulus_GPa": 41, "bulk_modulus_at_0_K_GPa": 40, "bulk_modulus_at_300_K_GPa": 38, "heat_capacity_at_constant_pressure_at_300_K_J_per_K_mol_atoms": 21.1, "specific_heat_at_300_K_J_per_g_K": 0.255, "calculated_wavevectors": [{"at": "Γ", "modes_as_cm-1_and_gruneisen_parameter": [[25, 6.6], [25, 6.6], [43, 8.6], [295, 0.18], [295, 0.18], [298, 0.28], [298, 0.28], [355, 0.2], [355, 0.2], [355, 0.2], [355, 0.2], [421, 0.14], [426, 0.37], [437, 0.17], [442, 0.32]]}, {"at": "q = (1/4, 0, 0)", "modes_as_cm-1_and_gruneisen_parameter": [[82, 1.3], [84, 1.1], [97, 0.2], [100, 0.6], [143, 0.3], [145, 0.4], [311, 0.18], [313, 0.29], [338, 0.24], [340, 0.31], [349, 0.22], [350, 0.25], [358, 0.23], [360, 0.28], [395, 0.24], [399, 0.38], [413, 0.18], [418, 0.37]]}, {"at": "M", "modes_as_cm-1_and_gruneisen_parameter": [[131, 0.2], [134, 0.4], [144, 0.2], [149, 0.5], [176, 0.19], [178, 0.28], [323, 0.19], [326, 0.31], [341, 0.23], [344, 0.31], [345, 0.3], [352, 0.54], [374, 0.28], [375, 0.26], [376, 0.36], [376, 0.3], [409, 0.31], [410, 0.31]]}, {"at": "q = (1/4, 1/4, 0)", "modes_as_cm-1_and_gruneisen_parameter": [[138, 0.3], [142, 0.5], [148, 0.2], [150, 0.4], [170, 0.19], [172, 0.3], [336, 0.23], [339, 0.35], [348, 0.29], [352, 0.24], [353, 0.49], [354, 0.29], [363, 0.28], [364, 0.29], [366, 0.3], [366, 0.32], [401, 0.25], [404, 0.36]]}]}, "measured": ["The measured heat capacity is 21.28 J/(K·mol of atoms), at 298 K (assessed by Robie and Hemingway, U.S. Geological Survey Bulletin 2131, 1995).", "Measured: bulk modulus 61 GPa.", "Measured: density 7.5 g/cm³ (C7).", "Measured: density 7.5 g/cm³ (hexagonal, 298 K).", "Measured: density 7.6 g/cm³ (hexagonal, 298 K).", "Measured: heat capacity 63.5 J/(mol K) (298 K).", "Measured: heat capacity 63.5 J/(mol K) (C7, 298.15 K).", "Measured: volume 17.68 Å³/atom (diffraction)."], "ground_state": {"method": "r²SCAN+rVV10", "program": "dft", "energy_above_hull_meV_per_atom": 0, "magnetic_order": "none"}, "notes_on_the_results": {"notes": ["As a check, a set that samples the zone more coarsely (the 3 distinct wavevectors of a superlattice 9.5 Å across, in supercells of up to 18 atoms) gives a mean coefficient of 6.7 × 10⁻⁶/K and a mean Grüneisen parameter of 0.42. Along an axis the two sets' coefficients differ by up to 0.5 × 10⁻⁶/K.", "In the coarser set of wavevectors, the Grüneisen parameters of the groups of modes differ by up to 0.03, and their mean frequencies by up to 1%.", "No mode at these wavevectors has a negative Grüneisen parameter.", "In DFT the crystal has no imaginary mode at the wavevectors that were calculated for these numbers, at the volume that it has at rest. It is stable throughout the zone in the learned potentials PET-OMAD and PET-MAD, on structures that the potentials relaxed and DFT didn't.", "A separate calculation of its harmonic spectrum, by frozen waves, found no imaginary mode at its own wavevectors."]}, "run_times": {"this_property": ["The learned potential PET-OMAD, relaxation, and quasi-harmonic phonons in supercells (6-atom unit cell): 85 s on 4 vCPUs (AMD EPYC).", "The learned potential PET-MAD, relaxation, and quasi-harmonic phonons in supercells (6-atom unit cell): 1.7 min on 4 vCPUs (AMD EPYC).", "The learned potential PET-OMat, relaxation (6 atoms): 16 s on 4 vCPUs (AMD EPYC).", "r²SCAN+rVV10 single point, 28 runs (6 atoms): from 4 s (300 k-points) to 18 s (240 k-points) on 4 vCPUs (AMD EPYC), summing to 4.9 min.", "r²SCAN+rVV10 single point, 68 runs: from 6 s (12 atoms, 96 k-points) to 22 s (24 atoms, 60 k-points) on 16 vCPUs (AMD EPYC), summing to 15 min.", "Together these used 4.6 vCPU-hours."]}}